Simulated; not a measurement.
{"formula": "Ba2Sr2Ca15", "space_group": "R-3m", "property": "electric field gradients and quadrupole couplings", "method": {"name": "r²SCAN", "program": "dft", "known_error": "In our tests on 74 crystals, none a known magnet or with a U, 83 quadrupole couplings lay typically 10% from the measured ones, but small ones can be far off, and in four salts with nearly degenerate d orbitals Fe's Mössbauer splittings were mostly 1.6 to 3 times too large."}, "notes": ["The gradients are for atoms at rest. Vzz is the tensor's principal value of largest size. A coupling is the size of eQVzz/h, for the isotope's tabulated quadrupole moment Q (Stone, IAEA, INDC(NDS)-0833, 2021). A site's number counts its element's sites in the structure's order."], "caution": "Some of these results are doubtful; see the notes after them.", "values": {"sites": {"Ba": {"Vzz_1e21_V_per_m2": 0.93, "asymmetry": 0.0, "Vzz_axis": "along c", "isotope": "137Ba", "quadrupole_coupling_size_MHz": 5.28, "highest_NQR_line_MHz": 2.64}, "Sr": {"Vzz_1e21_V_per_m2": 3.54, "asymmetry": 0.0, "isotope": "87Sr", "quadrupole_coupling_size_MHz": 26.1, "highest_NQR_line_MHz": 4.35}, "Ca1": {"Vzz_1e21_V_per_m2": 0.58, "asymmetry": 0.83, "isotope": "43Ca", "quadrupole_coupling_size_MHz": 0.57, "highest_NQR_line_MHz": 0.113}, "Ca2": {"Vzz_1e21_V_per_m2": 0.78, "asymmetry": 0.84, "isotope": "43Ca", "quadrupole_coupling_size_MHz": 0.765, "highest_NQR_line_MHz": 0.151}, "Ca3": {"Vzz_1e21_V_per_m2": 1.04, "asymmetry": 0.43, "isotope": "43Ca", "quadrupole_coupling_size_MHz": 1.03, "highest_NQR_line_MHz": 0.217}}}, "structure": {"cell": {"a": 13.026, "c": 19.313}, "sites": [["Ba", "6c", 0, 0, 0.3354], ["Sr", "6c", 0, 0, 0.0997], ["Ca", "9d", 0.5, 0, 0.5], ["Ca", "18f", 0.3011, 0, 0], ["Ca", "18h", 0.1635, 0.8365, 0.485]], "relaxed_in": "r²SCAN", "starting_structure": "a calculated one from the Alexandria database"}, "ground_state": {"method": "r²SCAN", "program": "dft", "energy_above_hull_meV_per_atom": 75, "magnetic_order": "ferromagnetic", "kind_of_order_is_decided_in_this_method": false}, "notes_on_the_results": {"notes": ["The run for the nuclei lost most of the crystal's weak moments, so its values aren't those of the magnetic state.", "At Ba, a coarser mesh of k-points changes the gradient by 9%.", "At Sr, Ca1, Ca2 and Ca3, a coarser mesh of k-points may change the gradient by up to a quarter, or by 0.04 × 10²¹ V/m² where it is small.", "Where the asymmetry is near 1, Vzz's sign and axis say little.", "The remaining notes are on the crystal's structure and ground state.", "The magnetic order is undecided, since no order with opposed spins was tried. DFT often gives a metal weak moments that the real one lacks, so this one's may not be real."]}, "run_times": {"this_property": ["r²SCAN single point with electric field gradients, 2 runs (19 atoms, spin-polarised): 4.7 min (108 k-points) and 5.8 min (200 k-points) on 16 vCPUs (Intel Xeon)."]}}